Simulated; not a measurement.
{"formula": "La6RhIr2Pt", "space_group": "R3", "property": "relaxed structure and formation energy", "method": {"name": "r²SCAN", "program": "our DFT code", "known_error": "On alloys and other crystals with few anions or none in our tests, it missed measured formation enthalpies by 0.05 eV per atom and volumes by 1.5% on average. Its competing phases and elements may have used any of our builds. Put on one zero, their energies agreed within 0.13 meV per atom in nine of ten, but about one magnetic run in fifty ended in another state."}, "notes": ["A learned potential took the relaxation's first steps, and DFT finished it. No distortion of lower symmetry was looked for, except any that an order of spins or orbitals brings, so the crystal may be unstable against one.", "The values with spin–orbit coupling rest on a further run, with no atom moved. All the others leave it out. In our tests on six compounds, our DFT code and VASP differed by 0.01 eV per atom on average in the coupling's effect on the formation energy.", "The hull is built from a list of measured and predicted phases of these elements, in the same method. Most of those were relaxed by a learned potential and then loosely by DFT, which in a few left the potential's cell as it was.", "In our tests the cohesive energies of 22 transition metals missed by 0.4 eV per atom on average, and a compound carries its elements' errors in proportion.", "The states at the Fermi level are averaged over about 0.1 eV.", "A label such as La1 counts that element's sites, in the structure's order.", "The formation energy is relative to double hcp La, fcc Rh, fcc Ir and fcc Pt.", "Our list of phases has no other structure of this formula, so none was compared."], "structure": {"cell": {"a": 7.248, "c": 20.035}, "sites": [["La", "9b", -0.0017, 0.3293, 0], ["La", "9b", 0.0024, 0.658, 0.8353], ["Rh", "3a", 0, 0, 0.2515], ["Ir", "3a", 0, 0, 0.0837], ["Ir", "3a", 0, 0, 0.5844], ["Pt", "3a", 0, 0, 0.7526]], "relaxed_in": "r²SCAN", "before_relaxation": {"source": "a calculated one from the Alexandria database", "space_group": "R3", "cell": {"a": 7.261, "c": 20.071}, "sites": [["La", "9b", 0.0003, 0.3292, 0], ["La", "9b", 0.0003, 0.6588, 0.8352], ["Rh", "3a", 0, 0, 0.2507], ["Ir", "3a", 0, 0, 0.0844], ["Ir", "3a", 0, 0, 0.5851], ["Pt", "3a", 0, 0, 0.7514]]}}, "values": {"formation_energy_eV_per_atom": -0.792, "energy_above_hull_meV_per_atom": 35, "cohesive_energy_eV_per_atom": 5.69, "band_gap_eV": 0.0, "states_at_fermi_level_per_eV_per_atom": 0.65, "unenhanced_sommerfeld_coefficient_mJ_per_K2_per_mol_of_atoms": 1.52, "density_g_per_cm3": 8.28, "volume_Å3_per_atom": 30.39, "magnetic_order": "none", "formation_energy_with_spin_orbit_eV_per_atom": -0.762, "band_gap_with_spin_orbit_eV": 0.0, "states_at_fermi_level_with_spin_orbit_per_eV_per_atom": 0.67, "dimensions_of_bonding": 3, "is_polar": true, "nearest_neighbours_Å": {"La–Rh": 2.89, "La–Ir": 2.91, "La–Pt": 2.97}, "neighbours": {"La1": "2 Ir at 2.92 and 2.93 Å, 1 Rh at 2.94 Å and 1 Pt at 2.97 Å", "La2": "1 Rh at 2.89 Å, 2 Ir at 2.91 and 2.92 Å and 1 Pt at 2.99 Å", "Rh": "6 La (3 at 2.89 and 3 at 2.94 Å)", "Ir1": "6 La at 2.92 Å [octahedron]", "Ir2": "6 La (3 at 2.91 and 3 at 2.93 Å) [octahedron]", "Pt": "6 La (3 at 2.97 and 3 at 2.99 Å)"}, "shortest_distances_of_other_pairs_Å": {"Rh–Ir": 3.36, "Ir–Pt": 3.37}, "lowest_mixture_of_other_formulas": [{"formula": "La2Ir", "space_group": "Pnma", "share_of_atoms": 0.6, "formation_energy_eV_per_atom": -0.685, "structure_is_from": "Alexandria"}, {"formula": "LaRh", "space_group": "P6_3/mmc", "share_of_atoms": 0.2, "formation_energy_eV_per_atom": -0.812, "structure_is_from": "Alexandria"}, {"formula": "LaPt", "space_group": "Cmcm", "share_of_atoms": 0.2, "formation_energy_eV_per_atom": -1.273, "structure_is_from": "the Materials Project"}], "energy_above_that_mixture_meV_per_atom": 35}, "notes_on_the_results": {"notes": ["No lower state came from starting with parallel or opposed spins."]}, "run_times": {"relaxation_and_ground_state": ["The learned potential PET-MAD, first guess at the structure, which DFT may not use (10 atoms): 14 s on 4 vCPUs (AMD EPYC).", "Our DFT code, r²SCAN single point, 7 runs (10 atoms): from 18 s (5×5×5 k-mesh, light settings) to 70 s (50 k-points, spin-polarised) on 4 vCPUs, summing to 4.9 min.", "Our DFT code, r²SCAN single point, 5 runs: from 14 s (10 atoms, 7×7×7 k-mesh) to 26 s (20 atoms, 64 k-points, spin-polarised, light settings) on 16 vCPUs (AMD EPYC), summing to 1.9 min.", "Our DFT code, r²SCAN relaxation (10 atoms, 162 k-points, 5 steps): 16 s on 16 vCPUs (AMD EPYC).", "Our DFT code, r²SCAN single point with band energies (10 atoms, 196 k-points, bands at 145 k-points): 26 s on 16 vCPUs (AMD EPYC).", "Our DFT code, r²SCAN single point with density of states (10 atoms, 4×4×4 k-mesh, 8×8×8 k-mesh for the density of states): 19 s on 16 vCPUs (AMD EPYC).", "Our DFT code, r²SCAN+SOC single point with density of states (10 atoms, 4×4×4 k-mesh, 8×8×8 k-mesh for the density of states): 53 s on 16 vCPUs (AMD EPYC).", "Together these used 82 vCPU-minutes."]}}